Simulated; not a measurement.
{"material": "Bi(0001) on B-ended MoB₂(0001) (rhombohedral MoB₂ structure)", "family": "metal films on borides", "design": {"metal": "Bi(0001)", "substrate": "MoB2(0001):B"}, "interface": "Bi(0001) on B-ended MoB₂(0001) (rhombohedral MoB₂ structure)", "metal_structure": "α-arsenic", "model": "A clean film on a clean face, at 0 K. It is strained to a common cell with at least six of its atoms to a layer, and never to a smaller one or a multiple of that, even where the two lattices match, so it usually meets the face at many different sites. The work of adhesion is the work to part them, or twice the metal's surface energy if that is less. The contact angle follows from it by the Young–Dupré equation.", "method": "r²SCAN+rVV10 with PAW at 450 eV, in the DFT code. The learned potential PET-MAD searched for the face's reconstruction and the film's placing, and DFT relaxed the lowest that it found, with the ceramic's lower half held and the film's outer layers rigid. There is no dipole correction. Each material's crystal and surface energy, and an insulator's band edges, were calculated once beforehand, and aren't among this design's timed runs.", "check_against_measurements": {"summary": "The work of adhesion was compared with published wetting, mostly read at second hand (Samsonov 1973, Passerone 2006 and 2007, and others). Nearly all is of liquid drops, whose works were divided by 0.78, the median ratio of the liquids' measured tensions to the calculated surface energies. On 18 pairs, changes were 1.21 J/m² off, against 1.36 for predicting none. All 18 were calculated to wet fully, though 13 were measured at over 90°, perhaps on oxidised faces. Each value is then twice the metal's surface energy, whatever the substrate. With one disputed pair, Cu on TiB₂, the method is no better than predicting no change. The height is unchecked. Those pairs are all on TiB₂, ZrB₂ and HfB₂, so the other borides are unchecked, as are films of Sb, Bi and compounds.", "properties": {"work of adhesion": {"bar": "missed, with an error in a change of 1.21 J/m² where at most 0.45 was allowed, and 55% of signs right where 80% were needed", "least_change_taken_as_resolved": "1.3 J/m²"}}}, "warnings": ["This face's ending names its highest atoms, or an ionic crystal's highest cation, which needn't make up its whole outer plane.", "There is no spin–orbit coupling, which weakens the bonds of metallic bismuth, and lowers the conduction edge of a compound of lead or bismuth."], "work_of_adhesion_J_per_m2": 0.62, "work_to_part_J_per_m2": 0.96, "work_to_part_before_sides_relax_J_per_m2": 0.98, "work_to_part_by_PET_MAD_J_per_m2": 0.38, "given_back_as_sides_relax_J_per_m2": {"film": 0.01, "ceramic": 0.01}, "contact_angle_degrees": 0, "metal_surface_energy_J_per_m2": 0.31, "ceramic_surface_energy_mean_of_both_faces_J_per_m2": 3.67, "first_layer_above_highest_ceramic_atom_angstrom": 2.55, "first_layer_to_nearest_ceramic_atom": {"Bi–B": {"least_angstrom": 2.58, "mean_angstrom": 2.71, "film_atoms": 7, "film_atoms_near_the_least": 7, "near_means_within_angstrom": 0.35}, "Bi–Mo": {"least_angstrom": 4.14, "mean_angstrom": 4.29, "film_atoms": 7, "film_atoms_near_the_least": 6, "near_means_within_angstrom": 0.35}}, "in_the_top_angstrom_of_a_cell_of_the_bare_face": "2 B", "area_angstrom2": 125.5, "film_principal_strains": [0.0065, 0.0065], "angle_as_laid_between_film_shortest_in_plane_bond_and_face_shortest_repeat_degrees": 19.1, "k_mesh": [3, 3, 1], "crystals": ["MoB₂ is indexed in R-3m, with a = 3.010 Å, c = 20.848 Å, as DFT relaxed it. It started from the Materials Project's entry mp-2331, which PET-MAD relaxed first.", "Bi is indexed in R-3m, with a = 4.521 Å, c = 12.034 Å, as DFT relaxed it. It started from the Crystallography Open Database's entry 9009658, which PET-MAD relaxed first."], "structure_relaxed_by_PET_MAD": {"cell_angstrom": [[12.038, 0.0, 0.0], [6.019, 10.426, 0.0], [0.0, 0.0, 35.663]], "elements": ["B", "B", "B", "B", "B", "B", "B", "B", "B", "B", "B", "B", "B", "B", "B", "B", "B", "B", "B", "B", "B", "B", "B", "B", "B", "B", "B", "B", "B", "B", "B", "B", "Mo", "Mo", "Mo", "Mo", "Mo", "Mo", "Mo", "Mo", "Mo", "Mo", "Mo", "Mo", "Mo", "Mo", "Mo", "Mo", "B", "B", "B", "B", "B", "B", "B", "B", "B", "B", "B", "B", "B", "B", "B", "B", "B", "B", "B", "B", "B", "B", "B", "B", "B", "B", "B", "B", "B", "B", "B", "B", "Mo", "Mo", "Mo", "Mo", "Mo", "Mo", "Mo", "Mo", "Mo", "Mo", "Mo", "Mo", "Mo", "Mo", "Mo", "Mo", "B", "B", "B", "B", "B", "B", "B", "B", "B", "B", "B", "B", "B", "B", "B", "B", "B", "B", "B", "B", "B", "B", "B", "B", "B", "B", "B", "B", "B", "B", "B", "B", "Mo", "Mo", "Mo", "Mo", "Mo", "Mo", "Mo", "Mo", "Mo", "Mo", "Mo", "Mo", "Mo", "Mo", "Mo", "Mo", "B", "B", "B", "B", "B", "B", "B", "B", "B", "B", "B", "B", "B", "B", "B", "B", "B", "B", "B", "B", "B", "B", "B", "B", "B", "B", "B", "B", "B", "B", "B", "B", "Mo", "Mo", "Mo", "Mo", "Mo", "Mo", "Mo", "Mo", "Mo", "Mo", "Mo", "Mo", "Mo", "Mo", "Mo", "Mo", "Bi", "Bi", "Bi", "Bi", "Bi", "Bi", "Bi", "Bi", "Bi", "Bi", "Bi", "Bi", "Bi", "Bi", "Bi", "Bi", "Bi", "Bi", "Bi", "Bi", "Bi", "Bi", "Bi", "Bi", "Bi", "Bi", "Bi", "Bi", "Bi", "Bi", "Bi", "Bi", "Bi", "Bi", "Bi", "Bi", "Bi", "Bi", "Bi", "Bi", "Bi", "Bi"], "positions_angstrom": [[7.525, 9.569, 17.766], [3.009, 1.733, 17.794], [4.515, 4.335, 17.782], [6.005, 6.943, 17.768], [10.527, 9.548, 17.786], [6.009, 1.727, 17.769], [7.52, 4.351, 17.781], [9.042, 6.939, 17.767], [13.553, 9.552, 17.77], [9.025, 1.745, 17.769], [10.529, 4.342, 17.792], [12.044, 6.952, 17.782], [16.561, 9.554, 17.784], [12.032, 1.74, 17.784], [13.543, 4.341, 17.776], [15.049, 6.951, 17.79], [6.024, 10.433, 17.777], [1.486, 2.611, 17.757], [3.013, 5.194, 17.76], [4.518, 7.824, 17.78], [9.03, 10.415, 17.778], [4.514, 2.604, 17.774], [6.01, 5.213, 17.779], [7.523, 7.817, 17.788], [12.038, 10.423, 17.768], [7.521, 2.603, 17.77], [9.02, 5.213, 17.781], [10.538, 7.81, 17.779], [15.045, 10.427, 17.769], [10.53, 2.603, 17.774], [12.049, 5.222, 17.76], [13.543, 7.82, 17.775], [6.019, 8.689, 16.191], [1.507, 0.876, 16.189], [3.006, 3.464, 16.187], [4.502, 6.081, 16.19], [9.026, 8.682, 16.191], [4.506, 0.862, 16.186], [6.02, 3.475, 16.194], [7.519, 6.084, 16.191], [12.034, 8.69, 16.194], [7.52, 0.868, 16.188], [9.022, 3.481, 16.188], [10.535, 6.073, 16.189], [15.053, 8.687, 16.186], [10.53, 0.864, 16.194], [12.027, 3.48, 16.187], [13.549, 6.085, 16.188], [6.017, 10.425, 14.604], [1.5, 2.606, 14.604], [3.006, 5.209, 14.605], [4.512, 7.818, 14.603], [9.025, 10.423, 14.603], [4.51, 2.602, 14.602], [6.016, 5.212, 14.604], [7.521, 7.818, 14.613], [12.034, 10.425, 14.606], [7.522, 2.606, 14.607], [9.025, 5.212, 14.603], [10.531, 7.816, 14.604], [15.045, 10.422, 14.606], [10.529, 2.608, 14.602], [12.037, 5.212, 14.605], [13.544, 7.817, 14.602], [6.016, 8.689, 13.975], [1.501, 0.87, 13.972], [3.005, 3.474, 13.971], [4.51, 6.082, 13.973], [9.025, 8.687, 13.974], [4.509, 0.868, 13.971], [6.015, 3.475, 13.975], [7.52, 6.082, 13.975], [12.035, 8.688, 13.975], [7.52, 0.869, 13.972], [9.025, 3.476, 13.972], [10.53, 6.081, 13.972], [15.045, 8.688, 13.971], [10.53, 0.869, 13.974], [12.033, 3.476, 13.972], [13.541, 6.082, 13.972], [0.001, 0.001, 12.392], [1.505, 2.607, 12.391], [3.01, 5.213, 12.391], [4.515, 7.82, 12.392], [3.01, 0.0, 12.391], [4.515, 2.606, 12.391], [6.02, 5.214, 12.392], [7.524, 7.82, 12.393], [6.02, 0.0, 12.392], [7.524, 2.607, 12.392], [9.029, 5.214, 12.391], [10.534, 7.819, 12.392], [9.029, 0.0, 12.392], [10.534, 2.607, 12.391], [12.039, 5.214, 12.391], [13.544, 7.82, 12.391], [6.019, 8.688, 10.839], [1.505, 0.869, 10.839], [3.01, 3.475, 10.839], [4.514, 6.082, 10.839], [9.029, 8.688, 10.839], [4.514, 0.869, 10.839], [6.019, 3.475, 10.839], [7.524, 6.082, 10.839], [12.038, 8.688, 10.839], [7.524, 0.869, 10.839], [9.029, 3.475, 10.839], [10.534, 6.082, 10.839], [15.048, 8.688, 10.839], [10.534, 0.869, 10.839], [12.038, 3.475, 10.839], [13.543, 6.082, 10.839], [7.524, 9.557, 10.789], [3.01, 1.738, 10.789], [4.514, 4.344, 10.789], [6.019, 6.95, 10.789], [10.534, 9.557, 10.789], [6.019, 1.738, 10.789], [7.524, 4.344, 10.789], [9.029, 6.95, 10.789], [13.543, 9.557, 10.789], [9.029, 1.738, 10.789], [10.534, 4.344, 10.789], [12.038, 6.95, 10.789], [16.553, 9.557, 10.789], [12.038, 1.738, 10.789], [13.543, 4.344, 10.789], [15.048, 6.95, 10.789], [6.02, 10.425, 9.233], [1.505, 2.606, 9.233], [3.01, 5.212, 9.233], [4.515, 7.819, 9.233], [9.029, 10.425, 9.233], [4.515, 2.606, 9.233], [6.02, 5.212, 9.233], [7.524, 7.819, 9.233], [12.039, 10.425, 9.233], [7.524, 2.606, 9.233], [9.029, 5.212, 9.233], [10.534, 7.819, 9.233], [15.048, 10.425, 9.233], [10.534, 2.606, 9.233], [12.039, 5.212, 9.233], [13.544, 7.819, 9.233], [7.524, 9.557, 7.6], [3.01, 1.737, 7.6], [4.514, 4.344, 7.6], [6.019, 6.95, 7.6], [10.534, 9.557, 7.6], [6.019, 1.737, 7.6], [7.524, 4.344, 7.6], [9.029, 6.95, 7.6], [13.543, 9.557, 7.6], [9.029, 1.737, 7.6], [10.534, 4.344, 7.6], [12.038, 6.95, 7.6], [16.553, 9.557, 7.6], [12.038, 1.737, 7.6], [13.543, 4.344, 7.6], [15.048, 6.95, 7.6], [-0.0, -0.0, 6.978], [1.505, 2.606, 6.978], [3.01, 5.213, 6.978], [4.514, 7.819, 6.978], [3.01, -0.0, 6.978], [4.514, 2.606, 6.978], [6.019, 5.213, 6.978], [7.524, 7.819, 6.978], [6.019, -0.0, 6.978], [7.524, 2.606, 6.978], [9.029, 5.213, 6.978], [10.534, 7.819, 6.978], [9.029, -0.0, 6.978], [10.534, 2.606, 6.978], [12.038, 5.213, 6.978], [13.543, 7.819, 6.978], [7.524, 9.557, 5.5], [3.01, 1.737, 5.5], [4.514, 4.344, 5.5], [6.019, 6.95, 5.5], [10.534, 9.557, 5.5], [6.019, 1.737, 5.5], [7.524, 4.344, 5.5], [9.029, 6.95, 5.5], [13.543, 9.557, 5.5], [9.029, 1.737, 5.5], [10.534, 4.344, 5.5], [12.038, 6.95, 5.5], [16.553, 9.557, 5.5], [12.038, 1.737, 5.5], [13.543, 4.344, 5.5], [15.048, 6.95, 5.5], [10.979, 4.755, 20.4], [15.262, 6.345, 20.411], [16.117, 10.71, 20.441], [19.597, 7.787, 20.444], [20.528, 12.249, 20.407], [23.888, 9.336, 20.446], [18.799, 3.29, 20.444], [17.894, 12.713, 22.023], [16.175, 3.839, 22.033], [17.006, 8.289, 22.098], [20.458, 5.284, 22.082], [21.336, 9.77, 22.098], [12.686, 6.794, 22.037], [25.62, 11.255, 22.128], [9.291, 2.819, 24.539], [13.591, 4.309, 24.539], [14.451, 8.777, 24.539], [17.89, 5.798, 24.539], [18.75, 10.266, 24.539], [22.19, 7.287, 24.539], [23.05, 11.756, 24.539], [11.011, 4.805, 26.151], [15.311, 6.294, 26.151], [16.17, 10.763, 26.151], [19.61, 7.784, 26.151], [20.47, 12.252, 26.151], [23.91, 9.273, 26.151], [18.75, 3.316, 26.151], [17.89, 12.748, 28.55], [16.17, 3.812, 28.55], [17.03, 8.28, 28.55], [20.47, 5.302, 28.55], [21.33, 9.77, 28.55], [12.731, 6.791, 28.55], [25.629, 11.259, 28.55], [9.291, 2.819, 30.163], [13.591, 4.309, 30.163], [14.451, 8.777, 30.163], [17.89, 5.798, 30.163], [18.75, 10.266, 30.163], [22.19, 7.287, 30.163], [23.05, 11.756, 30.163]]}, "structure_relaxed_by_DFT": {"cell_angstrom": [[12.038, 0.0, 0.0], [6.019, 10.426, 0.0], [0.0, 0.0, 35.663]], "elements": ["B", "B", "B", "B", "B", "B", "B", "B", "B", "B", "B", "B", "B", "B", "B", "B", "B", "B", "B", "B", "B", "B", "B", "B", "B", "B", "B", "B", "B", "B", "B", "B", "Mo", "Mo", "Mo", "Mo", "Mo", "Mo", "Mo", "Mo", "Mo", "Mo", "Mo", "Mo", "Mo", "Mo", "Mo", "Mo", "B", "B", "B", "B", "B", "B", "B", "B", "B", "B", "B", "B", "B", "B", "B", "B", "B", "B", "B", "B", "B", "B", "B", "B", "B", "B", "B", "B", "B", "B", "B", "B", "Mo", "Mo", "Mo", "Mo", "Mo", "Mo", "Mo", "Mo", "Mo", "Mo", "Mo", "Mo", "Mo", "Mo", "Mo", "Mo", "B", "B", "B", "B", "B", "B", "B", "B", "B", "B", "B", "B", "B", "B", "B", "B", "B", "B", "B", "B", "B", "B", "B", "B", "B", "B", "B", "B", "B", "B", "B", "B", "Mo", "Mo", "Mo", "Mo", "Mo", "Mo", "Mo", "Mo", "Mo", "Mo", "Mo", "Mo", "Mo", "Mo", "Mo", "Mo", "B", "B", "B", "B", "B", "B", "B", "B", "B", "B", "B", "B", "B", "B", "B", "B", "B", "B", "B", "B", "B", "B", "B", "B", "B", "B", "B", "B", "B", "B", "B", "B", "Mo", "Mo", "Mo", "Mo", "Mo", "Mo", "Mo", "Mo", "Mo", "Mo", "Mo", "Mo", "Mo", "Mo", "Mo", "Mo", "Bi", "Bi", "Bi", "Bi", "Bi", "Bi", "Bi", "Bi", "Bi", "Bi", "Bi", "Bi", "Bi", "Bi", "Bi", "Bi", "Bi", "Bi", "Bi", "Bi", "Bi", "Bi", "Bi", "Bi", "Bi", "Bi", "Bi", "Bi", "Bi", "Bi", "Bi", "Bi", "Bi", "Bi", "Bi", "Bi", "Bi", "Bi", "Bi", "Bi", "Bi", "Bi"], "positions_angstrom": [[7.524, 9.574, 17.757], [3.018, 1.736, 17.779], [4.522, 4.343, 17.76], [6.006, 6.945, 17.752], [10.53, 9.555, 17.763], [6.01, 1.744, 17.756], [7.524, 4.353, 17.763], [9.044, 6.944, 17.757], [13.543, 9.549, 17.756], [9.038, 1.743, 17.755], [10.526, 4.34, 17.778], [12.037, 6.96, 17.76], [16.558, 9.556, 17.764], [12.034, 1.734, 17.763], [13.544, 4.345, 17.761], [15.048, 6.962, 17.777], [6.02, 10.431, 17.766], [1.494, 2.611, 17.755], [3.013, 5.204, 17.756], [4.52, 7.823, 17.741], [9.029, 10.42, 17.742], [4.521, 2.614, 17.754], [6.017, 5.213, 17.766], [7.524, 7.821, 17.773], [12.037, 10.429, 17.752], [7.527, 2.608, 17.753], [9.025, 5.218, 17.741], [10.537, 7.819, 17.766], [15.046, 10.426, 17.752], [10.536, 2.599, 17.757], [12.047, 5.222, 17.755], [13.536, 7.823, 17.756], [6.026, 8.689, 16.189], [1.511, 0.876, 16.187], [3.005, 3.47, 16.19], [4.506, 6.084, 16.187], [9.025, 8.684, 16.189], [4.513, 0.869, 16.181], [6.026, 3.475, 16.187], [7.523, 6.089, 16.189], [12.037, 8.695, 16.187], [7.524, 0.871, 16.191], [9.029, 3.479, 16.182], [10.537, 6.075, 16.186], [15.05, 8.689, 16.181], [10.53, 0.865, 16.187], [12.036, 3.485, 16.191], [13.552, 6.081, 16.19], [6.021, 10.427, 14.604], [1.504, 2.608, 14.606], [3.011, 5.212, 14.606], [4.514, 7.821, 14.603], [9.03, 10.427, 14.604], [4.515, 2.606, 14.603], [6.019, 5.215, 14.604], [7.524, 7.82, 14.607], [12.037, 10.429, 14.604], [7.527, 2.608, 14.605], [9.029, 5.213, 14.603], [10.534, 7.819, 14.604], [15.048, 10.424, 14.604], [10.533, 2.608, 14.604], [12.04, 5.215, 14.606], [13.545, 7.821, 14.603], [6.021, 8.689, 13.999], [1.505, 0.869, 13.996], [3.009, 3.476, 13.999], [4.516, 6.082, 13.996], [9.029, 8.687, 13.999], [4.515, 0.87, 13.995], [6.02, 3.476, 13.995], [7.523, 6.083, 13.999], [12.039, 8.688, 13.995], [7.524, 0.869, 14.001], [9.03, 3.475, 13.996], [10.534, 6.083, 13.996], [15.048, 8.688, 13.995], [10.534, 0.869, 13.995], [12.039, 3.477, 13.999], [13.544, 6.081, 14.0], [0.0, 0.001, 12.387], [1.504, 2.606, 12.388], [3.01, 5.213, 12.388], [4.515, 7.819, 12.387], [3.009, -0.0, 12.387], [4.515, 2.607, 12.387], [6.018, 5.213, 12.387], [7.524, 7.819, 12.388], [6.019, -0.0, 12.387], [7.524, 2.607, 12.388], [9.029, 5.214, 12.387], [10.534, 7.819, 12.387], [9.029, -0.0, 12.387], [10.534, 2.606, 12.387], [12.038, 5.214, 12.388], [13.542, 7.82, 12.387], [6.019, 8.688, 10.839], [1.505, 0.869, 10.839], [3.01, 3.475, 10.839], [4.514, 6.082, 10.839], [9.029, 8.688, 10.839], [4.514, 0.869, 10.839], [6.019, 3.475, 10.839], [7.524, 6.082, 10.839], [12.038, 8.688, 10.839], [7.524, 0.869, 10.839], [9.029, 3.475, 10.839], [10.534, 6.082, 10.839], [15.048, 8.688, 10.839], [10.534, 0.869, 10.839], [12.038, 3.475, 10.839], [13.543, 6.082, 10.839], [7.524, 9.557, 10.789], [3.01, 1.738, 10.789], [4.514, 4.344, 10.789], [6.019, 6.95, 10.789], [10.534, 9.557, 10.789], [6.019, 1.738, 10.789], [7.524, 4.344, 10.789], [9.029, 6.95, 10.789], [13.543, 9.557, 10.789], [9.029, 1.738, 10.789], [10.534, 4.344, 10.789], [12.038, 6.95, 10.789], [16.553, 9.557, 10.789], [12.038, 1.738, 10.789], [13.543, 4.344, 10.789], [15.048, 6.95, 10.789], [6.02, 10.425, 9.233], [1.505, 2.606, 9.233], [3.01, 5.212, 9.233], [4.515, 7.819, 9.233], [9.029, 10.425, 9.233], [4.515, 2.606, 9.233], [6.02, 5.212, 9.233], [7.524, 7.819, 9.233], [12.039, 10.425, 9.233], [7.524, 2.606, 9.233], [9.029, 5.212, 9.233], [10.534, 7.819, 9.233], [15.048, 10.425, 9.233], [10.534, 2.606, 9.233], [12.039, 5.212, 9.233], [13.544, 7.819, 9.233], [7.524, 9.557, 7.6], [3.01, 1.737, 7.6], [4.514, 4.344, 7.6], [6.019, 6.95, 7.6], [10.534, 9.557, 7.6], [6.019, 1.737, 7.6], [7.524, 4.344, 7.6], [9.029, 6.95, 7.6], [13.543, 9.557, 7.6], [9.029, 1.737, 7.6], [10.534, 4.344, 7.6], [12.038, 6.95, 7.6], [16.553, 9.557, 7.6], [12.038, 1.737, 7.6], [13.543, 4.344, 7.6], [15.048, 6.95, 7.6], [0.0, -0.0, 6.978], [1.505, 2.606, 6.978], [3.01, 5.213, 6.978], [4.514, 7.819, 6.978], [3.01, -0.0, 6.978], [4.514, 2.606, 6.978], [6.019, 5.213, 6.978], [7.524, 7.819, 6.978], [6.019, -0.0, 6.978], [7.524, 2.606, 6.978], [9.029, 5.213, 6.978], [10.534, 7.819, 6.978], [9.029, -0.0, 6.978], [10.534, 2.606, 6.978], [12.038, 5.213, 6.978], [13.543, 7.819, 6.978], [7.524, 9.557, 5.5], [3.01, 1.737, 5.5], [4.514, 4.344, 5.5], [6.019, 6.95, 5.5], [10.534, 9.557, 5.5], [6.019, 1.737, 5.5], [7.524, 4.344, 5.5], [9.029, 6.95, 5.5], [13.543, 9.557, 5.5], [9.029, 1.737, 5.5], [10.534, 4.344, 5.5], [12.038, 6.95, 5.5], [16.553, 9.557, 5.5], [12.038, 1.737, 5.5], [13.543, 4.344, 5.5], [15.048, 6.95, 5.5], [11.009, 4.825, 20.36], [15.328, 6.286, 20.357], [16.138, 10.824, 20.29], [19.606, 7.785, 20.351], [20.448, 12.233, 20.363], [23.972, 9.26, 20.287], [18.702, 3.248, 20.3], [17.864, 12.801, 21.982], [16.123, 3.762, 21.984], [17.015, 8.368, 21.926], [20.403, 5.242, 21.922], [21.406, 9.736, 21.928], [12.791, 6.781, 21.98], [25.62, 11.247, 21.949], [9.287, 2.82, 24.36], [13.586, 4.309, 24.36], [14.446, 8.777, 24.36], [17.886, 5.799, 24.36], [18.745, 10.267, 24.36], [22.185, 7.288, 24.36], [23.045, 11.756, 24.36], [11.006, 4.806, 25.973], [15.306, 6.295, 25.973], [16.166, 10.763, 25.973], [19.605, 7.784, 25.973], [20.465, 12.253, 25.973], [23.905, 9.274, 25.973], [18.745, 3.316, 25.973], [17.886, 12.749, 28.371], [16.166, 3.813, 28.371], [17.026, 8.281, 28.371], [20.465, 5.302, 28.371], [21.325, 9.77, 28.371], [12.726, 6.792, 28.371], [25.624, 11.26, 28.371], [9.287, 2.82, 29.984], [13.586, 4.309, 29.984], [14.446, 8.777, 29.984], [17.886, 5.799, 29.984], [18.745, 10.267, 29.984], [22.185, 7.288, 29.984], [23.045, 11.756, 29.984]]}, "work_of_adhesion_is_capped": "The calculated work to part is larger than the metal's own work of cohesion, so the work of adhesion is the latter. The work to part is the interface's, and a margin of under about 0.1 J/m² doesn't settle which would break first.", "run_times": ["search of a film's placings with PET-MAD (234 atoms): 100 s on 16 vCPUs (AMD EPYC).", "r²SCAN+rVV10 relaxation of a slab (234 atoms): 437 s on 60 vCPUs (AMD EPYC).", "r²SCAN+rVV10 relaxation of a slab, 4 runs (42 to 192 atoms): 80 to 384 s each on 16 vCPUs (AMD EPYC, Intel Xeon)."]}